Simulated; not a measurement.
{"formula": "YV2Ru2", "space_group": "I4/mmm", "property": "altermagnetism and spin splitting", "method": {"name": "r²SCAN", "program": "dft", "known_error": "Its classing of a given order agreed with a second analysis for all 137 antiferromagnets in our tests, so it is as sure as the calculated order and structure."}, "notes": ["In the calculated order, spins are opposed in all of the V–V pairs at 2.92 Å and in none at 4.13 Å. The real crystal's pattern can be another."], "caution": "The crystal's structure or ground state is in some doubt; see the notes after the results.", "structure": {"cell": {"a": 4.129, "c": 10.312}, "sites": [["Y", "2a", 0, 0, 0], ["V", "4d", 0, 0.5, 0.25], ["Ru", "4e", 0, 0, 0.3746]], "relaxed_in": "r²SCAN", "starting_structure": "a calculated one from the Alexandria database"}, "values": {"is_altermagnet": false, "largest_spin_moment_within_a_sphere_μB": 0.53}, "ground_state": {"method": "r²SCAN", "program": "dft", "energy_above_hull_meV_per_atom": 74, "magnetic_order": "antiferromagnetic", "kind_of_order_is_decided_in_this_method": false}, "notes_on_the_results": {"notes": ["It isn't an altermagnet, since an inversion takes one spin's atoms to the other's, which makes the two spins' bands the same at every k-point. None of the orders that were searched is one.", "The remaining notes are on the crystal's structure and ground state.", "The magnetic order is undecided, since the lowest states are too close to rank with confidence. DFT often gives a metal weak moments that the real one lacks, so this one's may not be real."]}}